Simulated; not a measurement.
{"formula": "SrTiO3", "space_group": "Pm-3m", "property": "the elastic constants, and the bulk, shear and Young's moduli, in a hybrid", "method": {"name": "small strains in a hybrid, starting from the crystal as relaxed in PBE0", "program": "dft", "run_in": "PBE0", "as_run": ["The DFT code strained the relaxed crystal in PBE0. Its stresses are corrected for a coarse k-mesh by runs of r²SCAN."], "in_general": "The crystal is strained slightly along each independent direction, in the hybrid that relaxed it and its own magnetic order. Each cell's atoms are relaxed on a coarse k-mesh, and r²SCAN's change of stress on a fine one corrects for that, except in a magnetic or correlated insulator, or where a strain nearly closes r²SCAN's gap. The moduli are Hill's means at 0 K. The DFT code relaxes the crystal and each strained cell's atoms, and gives the stresses. Our own scripts combine them and fit the constants."}, "notes": ["The DFT code strained the relaxed crystal in PBE0. Its stresses are corrected for a coarse k-mesh by runs of r²SCAN."], "structure": {"cell": {"a": 3.894}, "sites": [["Sr", "1a", 0, 0, 0], ["Ti", "1b", 0.5, 0.5, 0.5], ["O", "3c", 0, 0.5, 0.5]], "relaxed_in": "PBE0", "starting_structure": "a measured one from the Crystallography Open Database"}, "values": {"bulk_modulus_in_GPa": 195, "shear_modulus_in_GPa": 125, "Young's_modulus_in_GPa": 309}, "notes_on_the_results": {"notes": ["Elastic constants in GPa (atoms relaxed under strains of about 1%): C₁₁ = 358, C₁₂ = 113, C₄₄ = 127.", "A polycrystal, by Hill's mean: bulk modulus 195 GPa, shear modulus 125 GPa, Young's modulus 309 GPa, Poisson's ratio 0.24.", "Held at the hybrid's lattice and not its own, and with its atoms relaxed, r²SCAN gives a bulk modulus of 198 GPa and a shear modulus of 126 GPa."]}, "run_times": {"this_calculation": ["r²SCAN relaxation in a fixed cell for the elastic constants, 3 runs (5 atoms, 500 k-points, 1 step): 4 to 8 s each on 4 vCPUs (Intel Xeon), summing to 20 s.", "PBE0 relaxation in a fixed cell for the elastic constants, 2 runs (5 atoms, 5×5×5 k-mesh, 1 step): 10 to 24 s each on 16 vCPUs.", "r²SCAN single point for the elastic constants, 4 runs (5 atoms): from 2 s (5×5×5 k-mesh) to 5 s (500 k-points) on 4 vCPUs (Intel Xeon), summing to 14 s.", "Together these used 11 vCPU-minutes."]}}